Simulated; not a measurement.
{"step": "chd* → cyclo[CH2CHCHCHCHCH]* + H*", "covered_by": "CH2CHCHCH2*, 2 in the cell, or 2.0 a nm²", "abbreviations": {"chd": "1,3-cyclohexadiene, C6H8"}, "face": "Ru(0001)", "about": "Part of a network of reactions for the thermal atomic layer deposition of Ru on itself. The slab was cut from the crystal at rev-vdW-DF2's lattice (a = 2.711, c = 4.276 Å), and is 6.4 Å thick, with its lowest 50% of atoms held. In rev-vdW-DF2's tests of this slab with Cl, CO and an adatom, a finer k-mesh than the energies' moved an energy of adsorption by up to 0.01 eV (0.5%), a wider cell (where the site was the same) by 0.01 eV (0.6%), and more held layers by 0.07 eV (3.3%), where the percentages are of those energies' mean size.", "method": "Plane-wave PAW DFT in our DFT code. rev-vdW-DF2 made the structures and vibrations, from starts that learned potentials proposed, and r²SCAN+rVV10, optB88-vdW and RPBE are single points on those structures. optB88-vdW is close kin to rev-vdW-DF2, so their agreement shows little. RPBE has no dispersion, so it binds large fragments too weakly, to the slab and to each other. A star marks what is adsorbed. Energies are electronic, with no zero-point energy unless they say so. PET-MAD ran with D3 dispersion. The slab is Ru64, with its lowest 32 atoms held, in a cell of 1.02 nm² by 22.5 Å, with a dipole correction. Its k-mesh is 2×2 shifted for structures and 3×3 shifted for energies, which are extrapolated from a Gaussian smearing of 0.2 eV. Each energy had a search for lower electronic states. rev-vdW-DF2's also tested for a magnet, and the other methods have spin only where it found one. In a bond or a structure the slab's atoms are marked (s) and the layer's (l), and z is from the slab's highest atom under the layer alone. Atoms count as bonded within 1.22 times the sum of their covalent radii plus 0.1 Å, and hollows of different stacking aren't told apart. Wavenumbers are with the slab held still, so by the reduced mass the stretch of a bond to one of its atoms is too low, by up to about half where that atom is much the lighter. The layer is held still too, so the stretch of a heavy atom's bond to one of its light atoms can be several times too low. The layer's copies are spectators, and whatever the equation names is added to them. Every structure has that same count, which stay whole on the slab but are arranged anew, and its energy is taken against the layer alone, as its own search arranged it, which needn't be the lowest way. What is added can squeeze the spectators into the rest of a small cell, which can cost more than on a wide face at this coverage. Only a metal atom that is added, bare or in a complex, may bond to spectators, and not if one of its ligands is their like. Any other bond to one counts as another species, and so as another step. Whether such a layer would form, or last at a process's temperature, isn't tested here. Each reactant and product is at its lowest found, in a cell of its own with the whole layer.", "the_layer_alone_in_rev-vdW-DF2": {"copies_by_their_bonds": {"C to 1 Ru (×2); C to 2 Ru; C to 3 Ru": 2}}, "search": "The learned potential PET-MAD began 18 scans and 40 guesses with the bonds half made, tried tops in 64 further arrangements of the spectators, and refined the lowest. DFT tried 3 of its lowest paths, and a lower one may exist. Moves between sites, of the spectators too, are taken to be faster than the step.", "known_errors": ["Against 15 barriers of small molecules on Ru, Rh, Ir and NiAl, derived from measurements (three are those of functionals that match molecular beams, one of them RPBE), the mean absolute error was 0.41 eV (46% of the mean size) in rev-vdW-DF2, 0.50 (55%) in r²SCAN+rVV10, 0.35 (39%) in optB88-vdW and 0.16 (18%) in RPBE. On average rev-vdW-DF2 put the 7 from the gas 0.56 eV (77%) too low, the 5 splittings on the surface 0.29 eV (31%) too low and the 3 recombinations 0.28 eV (22%) too high. In rev-vdW-DF2, 29 differences between them of over 0.2 eV (0.87 on average) were 58% off, and 86% had the right sign. So rev-vdW-DF2 missed our pass mark (0.2 eV and 25%, with differences under 50% off and 85% right in sign). RPBE met it. Trends between faces are barely tested. No measured case had a halogen, a precursor or a large ligand, or was on Mo or a silicide.", "That check is of clean faces. Among spectators only two values were checked, water's binding among O on Ru and CO's barrier to burning among O on Rh (with 0.44 of a layer, against the measured 0.5), and the mean absolute error was 0.18 eV (20% of the mean size) in rev-vdW-DF2, 0.33 (37%) in r²SCAN+rVV10, 0.18 (21%) in optB88-vdW and 0.27 (30%) in RPBE. These are too few for a pass.", "A lower arrangement may exist. A fragment that is no step's reactant has seldom had such a start.", "Of 161 random states and tops on covered faces, a search twice as long from another seed found one lower by over 0.1 eV for 29 (18%), by 1.12 eV at most, and only a higher one for 25. It found one for 1 of the 2 that had none.", "In 14 random cases with no spin in the narrower cells, VASP's r²SCAN+rVV10 gave the saddles' heights over their two ends within 0.008 eV of this program's on average (1.0% of their mean size), and 0.04 eV at worst."], "outcome": "The top is a saddle that was converged on DFT's forces, with a negative curvature along its mode. DFT relaxations from its two sides gave the structures before and after it. Those could stop at 0.05 eV/Å, so either may be a shelf and no true minimum.", "top_above_the_reactants_eV": {"covered": {"rev-vdW-DF2": 0.37, "r²SCAN+rVV10": 0.37, "optB88-vdW": 0.4, "RPBE": 0.39, "range": "0.03 eV, 8% of their mean size (0.03 eV without RPBE)"}, "clean": {"rev-vdW-DF2": 0.02, "r²SCAN+rVV10": 0.02, "optB88-vdW": 0.09, "RPBE": 0.1}}, "top_above_the_free_molecule_eV": {"covered": {"rev-vdW-DF2": -1.61, "r²SCAN+rVV10": -1.91, "optB88-vdW": -1.53, "RPBE": 0.38, "range": "2.29 eV, 169% of their mean size (0.38 eV without RPBE)", "signs": "differ, but only by RPBE's"}, "clean": {"rev-vdW-DF2": -2.46, "r²SCAN+rVV10": -2.87, "optB88-vdW": -2.2, "RPBE": -0.62}}, "rise_of_the_top_from_the_clean_face_eV": {"rev-vdW-DF2": 0.85, "r²SCAN+rVV10": 0.96, "optB88-vdW": 0.67, "RPBE": 1.0, "range": "0.33 eV, 38% of their mean size (0.29 eV without RPBE)", "signs": "agree"}, "rates": {"about": "By transition-state theory, at kT/h over the highest in free energy of the top and the two sides, with no tunnelling, diffusion or count of equivalent paths. Where two fragments meet, a constant is per site, and is to be multiplied by both coverages. The adsorbate's atoms vibrate harmonically on a rigid slab, with imaginary modes and those under 50 cm⁻¹ raised to that, which understates the entropy of what is loosely bound. They leave out the layer's own vibrations and the entropy of its arrangements. The products apart have no energy here, so no rise to them is counted.", "°C": [200, 300, 400], "forward": {"rev-vdW-DF2_zero_point_change_to_the_top_eV": -0.13, "rev-vdW-DF2_prefactor_over_the_top_at_300_°C_per_s": "6.0e+12", "log10_rate_constant_per_s": {"rev-vdW-DF2": [10.2, 10.7, 11.1], "r²SCAN+rVV10": [10.2, 10.7, 11.1], "optB88-vdW": [9.9, 10.4, 10.8], "RPBE": [10.0, 10.5, 10.9], "range": [0.3, 0.3, 0.3], "range_without_RPBE": [0.3, 0.3, 0.3]}}, "from_the_gas": {"about": "Of an ideal gas that is trapped at every collision, and then either leaves or takes this step, on 15 sites a nm². It assumes a free way to where the path begins, which may be a ready hole in the layer, so the real chance may be orders of magnitude lower.", "collisions_per_site_and_s_at_10_Pa": [9000.0, 8200.0, 7600.0], "log10_chance_per_collision_if_the_way_in_is_free": {"rev-vdW-DF2": [0.0, 0.0, 0.0], "r²SCAN+rVV10": [0.0, 0.0, 0.0], "optB88-vdW": [0.0, 0.0, 0.0], "RPBE": [-8.3, -7.8, -7.3], "range": [8.3, 7.8, 7.3], "range_without_RPBE": [0.0, 0.0, 0.0]}}}, "in_rev-vdW-DF2": {"apart": {"chd*": "C to 1 Ru (×3); C to 2 Ru; H to 1 Ru", "H*": "H to 3 Ru"}, "along_the_path": {"before": {"eV_against_the_top_on_the_structures_mesh": -0.01, "parting_C10–H11_Å": 1.25, "bonded": "C to 1 Ru (×5); H to 1 Ru"}, "top": {"eV_against_the_top_on_the_structures_mesh": 0.0, "parting_C10–H11_Å": 1.38, "bonded": "C to 1 Ru (×5); H to 1 Ru"}, "after": {"eV_against_the_top_on_the_structures_mesh": -0.3, "parting_C10–H11_Å": 2.1, "bonded": "C to 1 Ru (×5); H to 3 Ru"}}, "at_the_top": {"bonds_to_the_slab_Å": {"C1–Ru(s)": [2.15], "C3–Ru(s)": [2.38], "C5–Ru(s)": [2.17], "C10–Ru(s)": [2.32], "H11–Ru(s)": [1.77], "C13–Ru(s)": [2.22]}, "own_bonds_Å": {"C1–C3": 1.46, "C3–C5": 1.44, "C5–C7": 1.51, "C7–C10": 1.52, "C10–H11": 1.38, "C1–C13": 1.47, "C10–C13": 1.46}, "bader_charge_e": -0.51, "bader_charges_e": {"C1": -0.12, "C3": -0.14, "C5": -0.11, "C7": 0.06, "C10": -0.07, "C13": -0.12}, "work_function_eV": {"the_layer_alone": 3.98, "with_it": 3.53}, "wavenumbers_cm-1": "501i 89 126 159 246 275 332 408 492 519 530 577 646 734 763 813 828 859 897 915 939 982 1050 1089 1112 1128 1166 1243 1273 1320 1347 1348 1368 1413 1596 2840 2851 2968 2983 3001 3031 3048", "to_the_nearest_spectators_Å": ["H2–H(l) 1.83", "H14–H(l) 1.94"], "structure_Å": "C1 0.00 0.00 2.05; H2 -0.76 0.57 2.59; C3 -0.14 -1.45 1.98; H4 -1.16 -1.86 2.16; C5 0.99 -2.31 2.19; H6 0.75 -3.33 2.54; C7 2.18 -1.70 2.90; H8 1.95 -1.60 3.99; H9 3.06 -2.36 2.82; C10 2.51 -0.31 2.38; H11 3.34 -0.63 1.33; H12 3.30 0.20 2.95; C13 1.36 0.54 2.08; H14 1.44 1.58 2.42; Ru(s) -0.39 0.13 -0.06; Ru(s) 0.95 -2.27 0.03; Ru(s) 2.32 0.15 0.11; H(l) -2.49 -0.03 2.67; H(l) 0.49 3.26 2.30"}}, "doubts": ["The barrier to getting through the layer from the gas has no estimate here, and may be what limits this step."], "run_times": ["a search for a fragment's layers with the learned potential PET-MAD (124 atoms): 1,649 s on 16 vCPUs (AMD EPYC).", "anneals by molecular dynamics, and relaxations with a learned potential, and not DFT (84 atoms): 85 s on one shared H100.", "relaxations with a learned potential, and not DFT (84 atoms): 1 s on one shared H100.", "rev-vdW-DF2 relaxation of a slab in our DFT code, 4 runs (84 atoms): 66 to 121 s each on 16 vCPUs (AMD EPYC).", "rev-vdW-DF2 single point on a slab in our DFT code, with a search for lower electronic states, 4 runs (84 to 98 atoms): 41 to 842 s each on 16 vCPUs (AMD EPYC, Intel Xeon).", "a search for a fragment's poses with the learned potential PET-MAD (78 atoms): 195 s on 16 vCPUs (AMD EPYC).", "a search for a step's saddles with the learned potential PET-MAD, 2 runs (78 to 98 atoms): 578 to 956 s each on 16 vCPUs (AMD EPYC).", "a search for a fragment's poses among spectators with the learned potential PET-MAD (98 atoms): 613 s on 16 vCPUs (Intel Xeon).", "rev-vdW-DF2 search for a saddle and its ends in our DFT code, with the learned potential PET-MAD choosing the steps (98 atoms): 1,361 s on 16 vCPUs (Intel Xeon).", "r²SCAN+rVV10 single point on a slab in our DFT code, with a search for lower electronic states, 2 runs (84 to 98 atoms): 284 to 606 s each on 16 vCPUs (Intel Xeon).", "optB88-vdW single point on a slab in our DFT code, with a search for lower electronic states, 2 runs (84 to 98 atoms): 59 to 76 s each on 16 vCPUs (AMD EPYC).", "RPBE single point on a slab in our DFT code, with a search for lower electronic states, 2 runs (84 to 98 atoms): 71 to 79 s each on 16 vCPUs (Intel Xeon).", "rev-vdW-DF2 force constants of an adsorbate by finite differences in our DFT code, 3 runs (98 atoms): 501 to 1,328 s each on 16 vCPUs (AMD EPYC, Intel Xeon)."]}